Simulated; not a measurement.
{"step": "Pt(MeCp)(CH3)2* → Pt(MeCp)(CH3)* + CH3*", "abbreviations": {"MeCp": "methylcyclopentadienyl, C6H7"}, "face": "PtSi(011)", "about": "Part of a network of reactions for the thermal atomic layer deposition of PtSi on itself. The slab was cut from the crystal at rev-vdW-DF2's lattice (a = 5.657, b = 3.626, c = 5.967 Å), and is 8.2 Å thick, with its lowest 50% of atoms held and Si outermost. In rev-vdW-DF2 it had the lowest surface energy of 37 endings of 9 low-index faces that aren't polar, each in its smallest cell, at chemical potentials midway between those of the film's equilibria with its two neighbouring solids. In rev-vdW-DF2's tests of this slab with Cl, CO and an adatom, a finer k-mesh than the energies' moved an energy of adsorption by up to 0.02 eV (1.4%), and more held layers by 0.11 eV (9.7%), where the percentages are of those energies' mean size.", "method": "Plane-wave PAW DFT in our DFT code. rev-vdW-DF2 made the structures and vibrations, from starts that learned potentials proposed, and r²SCAN+rVV10, optB88-vdW and RPBE are single points on those structures. optB88-vdW is close kin to rev-vdW-DF2, so their agreement shows little, and RPBE has no dispersion, so it binds large fragments too weakly. A star marks what is adsorbed. Each fragment is alone in its cell on a clean face, where a film that grows is crowded and rough. Energies are electronic, with no zero-point energy unless they say so. The slab is Pt48Si48, with its lowest 48 atoms held, in a cell of 1.58 nm² by 27.5 Å, with a dipole correction. Its k-mesh is 2×2 shifted for structures and 2×2 shifted for energies, which are extrapolated from a Gaussian smearing of 0.2 eV. Each energy had a search for lower electronic states. rev-vdW-DF2's also tested for a magnet, and the other methods have spin only where it found one. Wavenumbers are with the slab held still, so by the reduced mass the stretch of a bond to one of its atoms is too low, by up to about half where that atom is much the lighter. Reactants and products are each at their lowest found, and apart, from runs that aren't among those timed here. Atoms count as bonded within 1.22 times the sum of their covalent radii plus 0.1 Å, and hollows of different stacking aren't told apart.", "search": "The learned potential PET-MAD began 18 scans and 40 guesses with the bonds half made, and refined the lowest, which it also tried at 24 other places. Another learned potential climbed from 32 copies of the lowest tops. A second search began from a low pose of Pt(MeCp)(CH3)2* that DFT had relaxed. DFT tried 5 of the lowest paths, and a lower one may exist. Moves between sites and conformers are taken to be faster than the step. One calculator jumped between all these structures, which is the likely cause of any warning on its trajectory's energy.", "known_errors": ["Against 15 barriers of small molecules on Ru, Rh, Ir and NiAl, derived from measurements (three are those of functionals that match molecular beams, one of them RPBE), the mean absolute error was 0.41 eV (46% of the mean size) in rev-vdW-DF2, 0.50 (55%) in r²SCAN+rVV10, 0.35 (39%) in optB88-vdW and 0.16 (18%) in RPBE. On average rev-vdW-DF2 put the 7 from the gas 0.56 eV (77%) too low, the 5 splittings on the surface 0.29 eV (31%) too low and the 3 recombinations 0.28 eV (22%) too high. In rev-vdW-DF2, 29 differences between them of over 0.2 eV (0.87 on average) were 58% off, and 86% had the right sign. So rev-vdW-DF2 missed our pass mark (0.2 eV and 25%, with differences under 50% off and 85% right in sign). RPBE met it. Trends between faces are barely tested. No measured case had a halogen, a precursor or a large ligand, or was on Mo or a silicide.", "In all 26 whole reactions that were checked against tabulated enthalpies (of metal halides, carbonyls and RuO₄), all four methods put the way from the gaseous precursor to the film too far uphill, by a mean 1.6 to 1.9 eV a molecule (47% to 57% of the mean size). Their spread doesn't show this error, and how it's shared among the steps is unknown.", "A random 162 steps were searched again on PET-MAD alone, about three times as hard and from another seed. In rev-vdW-DF2 its top was over 0.1 eV lower (about 14% of a typical barrier) in 24, and that much higher in 11. Only 10 of the lower ones were converged saddles that lead to the products, and those were at most 0.5 eV lower.", "As a test of the program alone, VASP made r²SCAN+rVV10 single points on the same structures for 1099 steps of smaller fragments without spin. Its barriers differed from our DFT code's by a mean 0.004 eV (0.6% of their mean size), and by at most 0.03."], "outcome": "The top is a saddle that was converged on DFT's forces, with a negative curvature along its mode. DFT relaxations from its two sides gave the structures before and after it. Those could stop at 0.05 eV/Å, so either may be a shelf and no true minimum.", "top_above_the_reactants_eV": {"rev-vdW-DF2": 0.56, "r²SCAN+rVV10": 0.57, "optB88-vdW": 0.63, "RPBE": 0.6, "range": "0.07 eV, 12% of their mean size (0.07 eV without RPBE)"}, "reaction_energy_eV": {"rev-vdW-DF2": -1.16, "r²SCAN+rVV10": -1.28, "optB88-vdW": -1.16, "RPBE": -1.45, "range": "0.29 eV, 23% of their mean size (0.12 eV without RPBE)", "signs": "agree"}, "rates": {"about": "By transition-state theory, at kT/h over the highest in free energy of the top and the two sides, with no tunnelling, diffusion or count of equivalent paths. Where two fragments meet, a constant is per site, and is to be multiplied by both coverages. The adsorbate's atoms vibrate harmonically on a rigid slab, with imaginary modes and those under 50 cm⁻¹ raised to that, which understates the entropy of what is loosely bound.", "°C": [200, 300, 400], "forward": {"rev-vdW-DF2_zero_point_change_to_the_top_eV": -0.05, "rev-vdW-DF2_prefactor_over_the_top_at_300_°C_per_s": "2.3e+12", "log10_rate_constant_per_s": {"rev-vdW-DF2": [6.9, 7.8, 8.5], "r²SCAN+rVV10": [6.7, 7.8, 8.5], "optB88-vdW": [6.1, 7.2, 8.0], "RPBE": [6.5, 7.5, 8.3], "range": [0.8, 0.6, 0.5], "range_without_RPBE": [0.8, 0.6, 0.5]}}, "backward": {"rev-vdW-DF2_zero_point_change_to_the_top_eV": -0.03, "rev-vdW-DF2_prefactor_over_the_top_at_300_°C_per_s": "6.7e+11", "log10_rate_constant_per_s": {"rev-vdW-DF2": [-6.1, -3.0, -0.8], "r²SCAN+rVV10": [-7.5, -4.2, -1.8], "optB88-vdW": [-6.9, -3.7, -1.4], "RPBE": [-9.7, -5.9, -3.3], "range": [3.6, 2.9, 2.5], "range_without_RPBE": [1.4, 1.2, 1.0]}}}, "in_rev-vdW-DF2": {"apart": {"Pt(MeCp)(CH3)2*": "Pt to 2 Pt and 1 Si; C to 1 Si (×2)", "Pt(MeCp)(CH3)*": "Pt to 2 Pt and 1 Si; C to 1 Si", "CH3*": "C to 1 Si"}, "along_the_path": {"before": {"eV_against_the_top_on_the_structures_mesh": -0.55, "parting_Pt1–C2_Å": 2.08, "bonded": "Pt to 2 Pt and 1 Si; C to 1 Si (×2)"}, "top": {"eV_against_the_top_on_the_structures_mesh": 0.0, "parting_Pt1–C2_Å": 2.27, "bonded": "Pt to 3 Pt and 2 Si; C to 1 Si (×3)"}, "after": {"eV_against_the_top_on_the_structures_mesh": -1.05, "parting_Pt1–C2_Å": 3.35, "bonded": "Pt to 4 Pt and 2 Si; C to 1 Si (×3)"}}, "at_the_top": {"bonds_to_the_slab_Å": {"Pt1–Si(s)": [2.43, 2.82], "Pt1–Pt(s)": [2.86, 2.93, 3.0], "C2–Si(s)": [2.37], "C17–Si(s)": [1.96], "C21–Si(s)": [1.94]}, "own_bonds_Å": {"Pt1–C2": 2.27, "Pt1–C6": 2.1, "C10–C14": 1.49, "C14–C15": 1.35, "C15–C17": 1.5, "Pt1–C19": 2.23, "C17–C19": 1.57, "C14–C21": 1.5, "C19–C21": 1.55}, "bader_charge_e": -1.42, "bader_charges_e": {"Pt1": -0.01, "C2": -0.26, "C6": -0.09, "C10": 0.02, "C14": -0.02, "C15": -0.07, "C17": -0.56, "C19": -0.07, "C21": -0.59}, "work_function_eV": {"clean": 5.07, "with_it": 4.45}, "d_band_centre_of_the_bonded_atoms_when_clean_eV": -3.44, "largest_move_of_a_slab_atom_Å": 0.17, "wavenumbers_cm-1": "213i 49 85 86 91 102 118 154 163 171 184 197 225 260 266 337 352 400 440 501 582 610 626 649 719 778 793 798 813 818 880 914 977 995 996 1012 1046 1071 1121 1159 1187 1193 1208 1228 1277 1361 1380 1395 1405 1415 1416 1422 1582 2904 2906 2914 2941 2954 2955 2974 2987 3016 3036 3054 3059 3078", "structure_Å": "Pt1 0.00 0.00 0.85; C2 -1.76 0.47 2.21; H3 -2.83 0.44 1.95; H4 -1.54 1.37 2.80; H5 -1.57 -0.44 2.79; C6 1.04 1.11 2.30; H7 2.12 1.03 2.15; H8 0.73 2.16 2.18; H9 0.75 0.73 3.29; C10 4.12 -3.60 2.75; H11 4.16 -4.64 3.10; H12 4.52 -2.95 3.54; H13 4.82 -3.51 1.89; C14 2.75 -3.20 2.35; C15 1.63 -3.96 2.36; H16 1.59 -5.01 2.67; C17 0.44 -3.24 1.77; H18 -0.52 -3.44 2.27; C19 0.89 -1.75 1.91; H20 0.63 -1.45 2.94; C21 2.44 -1.82 1.83; H22 2.94 -1.02 2.39; Si(s) -0.16 0.29 -1.96; Pt(s) 0.70 -1.89 -1.29; Pt(s) 2.16 0.55 -0.95; Pt(s) -2.13 -0.98 -1.02; Si(s) -1.86 1.31 -0.01; Si(s) 0.43 -4.00 -0.03; Si(s) 2.89 -1.61 -0.04"}}, "run_times": ["a search for a fragment's poses with the learned potential PET-MAD (118 atoms): 1,176 s on 16 vCPUs (AMD EPYC).", "a search for a step's saddles with the learned potential PET-MAD, 2 runs (118 atoms): 1,811 to 2,120 s each on 16 vCPUs (AMD EPYC).", "rev-vdW-DF2 search for a saddle and its ends in our DFT code, with the learned potential PET-MAD choosing the steps, 3 runs (118 atoms): 951 to 3,610 s each on 16 vCPUs (AMD EPYC, Intel Xeon).", "rev-vdW-DF2 relaxation of a slab in our DFT code (96 atoms): 43 s on 16 vCPUs (AMD EPYC).", "rev-vdW-DF2 single point on a slab in our DFT code, with a search for lower electronic states, 3 runs (96 to 118 atoms): 36 to 480 s each on 16 vCPUs (AMD EPYC, Intel Xeon).", "r²SCAN+rVV10 single point on a slab in our DFT code, with a search for lower electronic states, 2 runs (96 to 118 atoms): 139 to 382 s each on 16 vCPUs (AMD EPYC, Intel Xeon).", "optB88-vdW single point on a slab in our DFT code, with a search for lower electronic states, 2 runs (96 to 118 atoms): 39 to 77 s each on 16 vCPUs (AMD EPYC, Intel Xeon).", "RPBE single point on a slab in our DFT code, with a search for lower electronic states, 2 runs (96 to 118 atoms): 25 to 79 s each on 16 vCPUs (AMD EPYC, Intel Xeon).", "searches for saddles and their ends with a learned potential, and not DFT (118 atoms): 29 s on one shared H100.", "rev-vdW-DF2 force constants of an adsorbate by finite differences in our DFT code, 4 runs (118 atoms): 916 to 3,421 s each on 16 vCPUs (AMD EPYC, Intel Xeon)."]}